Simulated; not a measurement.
{"formula": "Ag2Zn2Ga7", "space_group": "C2/c", "property": "Bader charges", "method": {"name": "r²SCAN, with Bader's analysis of the density", "program": "our DFT code", "known_error": "In our tests on over 100 crystals, our DFT code's and VASP's mean charges of an element differed by 0.01 e in the median, and by about 0.3 e at most, in perchlorates, where our DFT code's match a calculation with all the electrons."}, "notes": ["Sites are numbered by element in the order of the structure's list, and are given only where an element's atoms differ by 0.05 e or more.", "A Bader charge is not an oxidation state: in a salt it's usually smaller, and in an alloy it also counts how the atoms share the space.", "Our own script averages the atoms' charges, and gives any maximum of the density on a bond between two like atoms of a non-metal or metalloid to those atoms.", "Electrons between the atoms, as in an electride, count as an atom's unless the density has a maximum there."], "caution": "The crystal's structure or ground state is in some doubt; see the notes after the results.", "values": {"mean_charges_e": {"Ag": -0.24, "Zn": 0.08, "Ga": 0.04}, "charges_of_unlike_sites_e": {"Ga1": -0.05, "Ga2": 0.04, "Ga3": 0.05, "Ga4": 0.1}, "mean_basin_volumes_Å3": {"Ag": 19.8, "Zn": 15.0, "Ga": 18.5}}, "structure": {"cell": {"a": 6.633, "b": 11.451, "c": 10.812, "beta": 103.9}, "sites": [["Ag", "8f", 0.1285, 0.1756, 0.1662], ["Zn", "8f", 0.1093, 0.3403, 0.9814], ["Ga", "4e", 0, 0.572, 0.25], ["Ga", "8f", -0.0152, 0.1247, 0.624], ["Ga", "8f", 0.1276, 0.3654, 0.3609], ["Ga", "8f", 0.2588, 0.4387, 0.5978]], "relaxed_in": "r²SCAN", "starting_structure": "a calculated one from the Alexandria database"}, "ground_state": {"method": "r²SCAN", "program": "our DFT code", "energy_above_hull_meV_per_atom": 90, "magnetic_order": "none"}, "notes_on_the_results": {"notes": ["The remaining notes are on the crystal's structure and ground state.", "The crystal's relaxation moved far from the starting structure."]}, "run_times": {"this_property": ["Our DFT code, r²SCAN single point with Bader charges (22 atoms, 288 k-points): 63 s on 16 vCPUs (Intel Xeon)."]}}